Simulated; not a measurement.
{"formula": "Mg2P2Se6", "space_group": "R-3", "property": "point defect", "of": {"defect": "Cl on Se's site"}, "method": {"name": "HSE06 supercell at one k-point, with the atoms held where r²SCAN+rVV10 left them after a search in PBEsol, and corrected for its size", "program": "VASP 6.6.1, with our DFT code for the band gap and the permittivities, and pydefect 0.10.1 for the correction", "known_error": "Twenty donors' levels were 0.13 eV from measured ones on average, but the eight deeper than 0.1 eV were 0.3 off and the worst 1.2."}, "notes": ["Charges from +1 to −1 were calculated, in a supercell of 50 atoms whose images lie 10.0 Å apart. There, at one mean-value k-point, away from Γ, VASP relaxed eight defect structures with PBEsol, and then, with r²SCAN+rVV10, the best at each charge that the defect held. A relaxation stops, often at its first step in the second functional, once it is predicted to gain under 4 meV more in the first or 8 meV in the second, and that gain is counted. One that runs out of steps may have up to 50 meV left. The size correction (after Kumagai and Oba) uses a static permittivity of 5.0 to 10.5 by axis.", "Only the nearest neighbours are listed, so longer bonds may be left out.", "The remaining notes are on the crystal's structure and ground state.", "The gap in r²SCAN+rVV10 is typically 20 to 30% too narrow, by our tests."], "caution": "Some of these results are doubtful; see the notes after them.", "values": {"host_band_gap_eV": 3.01, "stable_charges": [1, 0, -1], "transition_levels": [{"charges": "+1/0", "above_valence_band_eV": 1.18, "below_conduction_band_eV": 1.82}, {"charges": "0/-1", "above_valence_band_eV": 1.28, "below_conduction_band_eV": 1.72}]}, "structure": {"cell": {"a": 6.394, "c": 20.234}, "sites": [["Mg", "6c", 0, 0, 0.1678], ["P", "6c", 0, 0, 0.4451], ["Se", "18f", 0.0016, 0.3384, 0.2514]], "relaxed_in": "r²SCAN+rVV10", "starting_structure": "a measured one from the Crystallography Open Database"}, "ground_state": {"method": "r²SCAN+rVV10", "program": "our DFT code", "energy_above_hull_meV_per_atom": 0, "magnetic_order": "none"}, "notes_on_the_results": {"notes": ["VASP then ran HSE06 on three of the defect's structures and on the perfect cell, with the atoms held. Those are the states that were stable in r²SCAN or might become so, and the hybrid hasn't tested any other charge. The valence-band top is the perfect cell's highest level, moved by r²SCAN's step from its k-point to the true top, and the gap of 3.0 eV is HSE06's by our DFT code.", "As the Fermi level rises through the gap, the defect's charge goes from +1 to 0, then −1. (+1/0) lies 1.18 eV above the valence-band top and 1.82 eV below the conduction-band bottom. (0/−1) lies 1.28 eV above the valence-band top and 1.72 eV below the conduction-band bottom.", "Counting from the valence-band top, the study from r²SCAN+rVV10's energies, in the same gap, has (+1/0) at 1.05 eV; (0/−1) at 1.35 eV.", "At a charge of +1, it has 1 P at 2.19 Å, where Se had 1 P at 2.19 Å. At a charge of 0, with one unpaired electron and 56% of the atoms' spin on one P and one Cl, it has 2 Mg at 2.46 Å and 1 P at 2.78 Å, where Se had 1 P at 2.19 Å, and lies 0.4 Å off the site. At a charge of −1, it has 2 Mg at 2.40 Å, where Se had 1 P at 2.19 Å (of which 1 P is now 2.96 Å away), and lies 0.7 Å off the site.", "The charge 0 is stable by only 0.05 eV, which is within this method's error, so it may not be stable at all. HSE06 often makes so wide a gap too narrow, by a few tenths of an eV or, in the widest, by over 2 eV, so levels may lie further from one edge or both than is given, and one just inside the true gap may be missed."]}, "run_times": {"this_property": ["Our DFT code, r²SCAN single point, 2 runs (10 atoms): 6 s (50 k-points) and 24 s (196 k-points) on 4 vCPUs (Intel Xeon).", "Our DFT code, r²SCAN single point with band energies, 4 runs (10 atoms): from 7 s (50 k-points, bands at 45 k-points) to 22 s (50 k-points, bands at 65 k-points) on 4 vCPUs, summing to 48 s.", "Our DFT code, HSE06 single point with band energies (10 atoms, 50 k-points, bands at 4 k-points): 74 s on 16 vCPUs (AMD EPYC).", "Our DFT code, r²SCAN DFPT Γ-point phonons, permittivity and Born charges with their ground state (10 atoms, 81 k-points, further k-points of its own for the field's response): 52 s on 16 vCPUs (AMD EPYC).", "pydefect, finite-size charge corrections, 9 runs: 2 s each on 4 vCPUs (Intel Xeon), summing to 18 s.", "Its runs, timed or not, include those on the perfect crystal, and the semilocal search for the defect's structures."]}}